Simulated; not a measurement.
{"formula": "Cu2HfSeS2", "space_group": "C2/m", "property": "band gap under pressure", "method": {"name": "r²SCAN, from cells of slightly less and more volume with the shape and atoms relaxed, at 0 K", "program": "dft", "known_error": "In our tests of r²SCAN on nine mostly stiff crystals without moments, the gap's dE/d ln V was on average 1.0 eV from the measured one and its dE/dP 7 meV per GPa, though a soft crystal's error per GPa can be many times that."}, "notes": ["The slopes leave out spin–orbit coupling, which can change them.", "The remaining notes are on the crystal's structure and ground state.", "r²SCAN puts Cu's and Ag's filled d levels too high, so such a compound's gap is typically 0.6 to 1.1 eV too narrow, and can close."], "caution": "Some of these results are doubtful; see the notes after them.", "values": {"gap_slope_with_pressure_meV_per_GPa": null, "gap_slope_with_log_volume_eV": null, "least_direct_gap_slope_with_log_volume_eV": null, "hydrostatic_bulk_modulus_GPa": 53.5}, "structure": {"cell": {"a": 18.426, "b": 3.763, "c": 6.621, "beta": 94.85}, "sites": [["Cu", "4i", 0.0403, 0, 0.1673], ["Cu", "4i", 0.2936, 0, 0.5368], ["Hf", "4i", 0.3493, 0, 0.951], ["Se", "4i", 0.4201, 0, 0.6309], ["S", "4i", 0.0885, 0, 0.8545], ["S", "4i", 0.2437, 0, 0.215]], "relaxed_in": "r²SCAN", "starting_structure": "a calculated one from the Open Quantum Materials Database"}, "ground_state": {"method": "r²SCAN", "program": "dft", "energy_above_hull_meV_per_atom": 24, "band_gap_eV": 0.51, "band_gap_with_spin_orbit_eV": 0.51, "magnetic_order": "none"}, "notes_on_the_results": {"notes": ["With 2% less and more volume (steps of 0.02 in ln V), and the shape and atoms relaxed, the pressure changes by +1.19 and −0.96 GPa, which is a bulk modulus of 53.5 GPa. Each 1% of volume changes a by 0.19%, b by 0.23% and c by 0.62%, and the angles too.", "The r²SCAN gap changes by −51 meV when squeezed and by +60 meV when stretched. Those make no single slope. The squeezed side alone gives a dE/d ln V of 2.56 eV and the stretched side 2.99, and neither counts as a result.", "The least direct gap changes by −29 meV when squeezed and by +39 meV when stretched. Those make no single slope. The squeezed side alone gives a dE/d ln V of 1.43 eV and the stretched side 1.95, and neither counts as a result."]}, "run_times": {"this_property": ["r²SCAN relaxation in a fixed cell, 7 runs (12 atoms, 160 k-points): from 9 s (3 steps) to 62 s (5 steps) on 16 vCPUs, summing to 3.0 min.", "r²SCAN single point with band energies, 3 runs (12 atoms, 135 k-points): from 7 s (bands at 74 k-points) to 16 s (bands at 43 k-points) on 16 vCPUs, summing to 33 s.", "Together these used 56 vCPU-minutes."]}}